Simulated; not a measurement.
{"formula": "NaCa2BiCl8", "space_group": "P2/m", "property": "effective masses", "method": {"name": "r²SCAN+rVV10 without spin–orbit coupling or phonons, as the bare bands' conductivity masses, averaged over each edge's carriers at 300 K", "program": "The DFT code and BoltzTraP2 26.3.1", "known_error": "Without spin–orbit coupling, masses in compounds of Tl, Pb, Bi, Po or At can be far off, and in our tests on two lead chalcogenides were about four times the measured ones or more."}, "notes": ["A carrier's mass is the harmonic mean over directions.", "The distance to the next band is the least at one k-point, among the states within 0.1 eV of the edge.", "Spin–orbit coupling on its heavy atoms can change the masses markedly.", "Values are capped at 50 mₑ. A heavier mass is only rough, and the interpolation's noise can make it far too light.", "Coordinates of k are in the reciprocal axes of the conventional cell.", "The remaining notes are on the crystal's structure and ground state.", "Without spin–orbit coupling, the gap in r²SCAN+rVV10 of a compound of Pb, Bi or Po can be far wider than the real one, as it is in PbTe and Bi₂Te₃.", "With spin–orbit coupling a gap in r²SCAN+rVV10 is usually too narrow, so it needn't be nearer the real one than the gap without."], "structure": {"cell": {"a": 6.156, "b": 8.268, "c": 6.482, "beta": 90.34}, "sites": [["Na", "1a", 0, 0, 0], ["Ca", "2l", 0.5, 0.2394, 0.5], ["Bi", "1b", 0, 0.5, 0], ["Cl", "2m", 0.2623, 0, 0.3394], ["Cl", "2n", 0.2581, 0.5, 0.3477], ["Cl", "4o", 0.2429, 0.2577, 0.843]], "relaxed_in": "r²SCAN+rVV10", "starting_structure": "a calculated one from the Alexandria database"}, "values": {"electron_mass_mₑ": 1.1, "electron_masses_by_direction_mₑ": {"along [101]": 0.37, "at 2° from [10−1]": 25, "along b": "over 50"}, "electron_density_of_states_mass_mₑ": 5.0, "effective_density_of_conduction_states_at_300_K_per_cm3": 2.8e+20, "conduction_bottom_at": "zone-boundary point k = (0.5, 0.5, 0)", "distance_to_the_next_conduction_band_eV": 0.23, "hole_mass_mₑ": 2.1, "hole_masses_by_direction_mₑ": {"at 12° from [10−1]": 1.3, "at 15° from [101]": 2.3, "along b": 4.0}, "hole_density_of_states_mass_mₑ": 3.5, "effective_density_of_valence_states_at_300_K_per_cm3": 1.6e+20, "valence_top_at": "zone-boundary point k = (0.5, 0.5, 0)", "distance_to_the_next_valence_band_eV": 0.17}, "ground_state": {"method": "r²SCAN+rVV10", "program": "dft", "energy_above_hull_meV_per_atom": 19, "magnetic_order": "none"}, "notes_on_the_results": {"notes": ["Electrons, whose edge lies at the zone-boundary point k = (0.5, 0.5, 0): 0.37 mₑ along [101], 24.6 at 2° from [10−1] and 310 along b, with a harmonic mean of 1.09. Their density-of-states mass, with all bands and valleys, is 4.96 mₑ. At the edge's own wavevector, the next band lies 0.67 eV higher. Among the states within 0.1 eV of the edge, that vertical distance falls to about 0.23 eV."]}, "run_times": {"this_property": ["r²SCAN+rVV10 single point with band energies, 6 runs (12 atoms, 36 k-points): from 10 s (bands at 260 k-points) to 22 s (bands at 320 k-points) on 16 vCPUs (Intel Xeon), summing to 94 s.", "BoltzTraP2, band interpolation and Boltzmann transport (12 atoms, 5 bands, 831 irreducible k-points): 21 s on 4 vCPUs (AMD EPYC).", "Together these used 26 vCPU-minutes."]}}